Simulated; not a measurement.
{"formula": "Sc4SnCSb", "space_group": "Cmcm", "property": "Mössbauer parameters", "of": {"nucleus": "119Sn"}, "method": {"name": "r²SCAN", "program": "dft", "known_error": "In our tests its isomer shifts missed 27 measured ones by 0.12 mm/s on average, and its splittings were typically a quarter off, and too large for tin(II)."}, "notes": ["The parameters are for atoms at rest. Velocities are for the γ ray of 23.87 keV. The splitting has the sign of eQVzz, for the excited level's tabulated quadrupole moment Q of −132 mb (Stone, IAEA, INDC(NDS)-0833, 2021).", "The isomer shift is against CaSnO₃ or SnO₂, from the density at the nucleus by a straight line that is fitted to the measured shifts of 27 sites. How well it ranks similar crystals hasn't been tested.", "Spin–orbit coupling is left out, which can move the gradients at and beside Sn and Sb. In our tests it moved some heavy elements' by next to nothing, and Bi's in Bi₂Se₃ by over half."], "structure": {"cell": {"a": 6.301, "b": 14.836, "c": 6.302}, "sites": [["Sc", "4c", 0, 0.0957, 0.25], ["Sc", "4c", 0, 0.4032, 0.25], ["Sc", "8d", 0.25, 0.25, 0], ["Sn", "4c", 0, 0.8944, 0.25], ["C", "4c", 0, 0.2499, 0.25], ["Sb", "4c", 0, 0.6056, 0.25]], "relaxed_in": "r²SCAN", "starting_structure": "a calculated one from the Alexandria database"}, "values": {"sites": {"Sn": {"isomer_shift_mm_per_s": 1.75, "quadrupole_splitting_mm_per_s": 0.39, "Vzz_1e21_V_per_m2": -4.67, "asymmetry": 0.02, "Vzz_axis": "along b (towards a neighbouring Sc)"}}}, "ground_state": {"method": "r²SCAN", "program": "dft", "energy_above_hull_meV_per_atom": 32, "magnetic_order": "none"}, "notes_on_the_results": {"notes": ["By Löwdin's projections, Sn's valence shell holds 1.46 s and 3.55 p electrons, of which the p orbital along the axis of Vzz holds 1.22 electrons, and the two across it 1.17 each on average. These counts move charge from anions to cations, so they compare only between sites with like neighbours, and to about 0.03 electron. In our tests an imbalance of under 0.2 electron followed the gradient poorly. In a few test crystals an s electron was worth about +3.6 mm/s of shift, and a p electron −0.4."]}, "run_times": {"this_property": ["r²SCAN single point with electric field gradients, 2 runs (14 atoms): 9 s (288 k-points) and 24 s (600 k-points) on 16 vCPUs (AMD EPYC).", "r²SCAN single point (14 atoms, 288 k-points): 19 s on 16 vCPUs (AMD EPYC).", "Together these used 14 vCPU-minutes."]}}